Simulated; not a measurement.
{"series": "Guests making the same hops into vacancies of amorphous W₂C, in which only the guest changes", "guest": "Au", "host": "amorphous W₂C", "what": "One Au atom on a site of W, hopping into a vacancy of that site's element beside it. A real glass needn't diffuse by vacancies, which can close up, above all when it's warm.", "method": "Plane-wave PAW DFT in our DFT code, in neutral cells at the host's own lattice, with a Gaussian smearing of 0.1 eV and no vibrational terms. r²SCAN relaxed the atoms to about 0.025 eV/Å, and ran climbing-image elastic bands to 0.06, at the one k-point (¼, ¼, ¼) and without the program's default test that a top has only one unstable direction. Its energies are single points with a search for lower electronic states, on a shifted 2×2×2 mesh, with a smooth cutoff centred on 510 eV, and are extrapolated to no smearing. PBEsol and RPBE have the same structures, scaled to the host's volume in that functional, with no relaxation or search of their own, so a very low barrier can come out negative. They start from r²SCAN's state, or for a foreign guest from V to Ni afresh, with a moment on it.", "search": "The learned potential PET-MAD-S 1.6 tried 24 random vacancies, each with up to three of its nearest like atoms. 24 stayed open at both ends of a hop with a barrier, and each took its easiest such hop. r²SCAN ran 12 of them for the host's own atom, and these are among those that it confirmed. So they aren't a fair sample of all its sites, and probably favour that atom over a guest. A guest starts from that atom's band. The potential also relaxed three bowed paths for it, and r²SCAN ran the lowest that went another way, if that was about as low. Other neighbours' hops, and the vacancy's way back round the guest, weren't tried.", "definitions": "The substitution energy is that of exchanging a host atom for the guest, with both elements as reservoirs. It and the binding count from any lower state to which the host relaxed once its atom was put back (host_settled_by_eV). A vacancy's formation energy is against its own element too. The binding is positive where the guest makes the vacancy cheaper to form. The barrier is the path's top over its start. The activation over the host's own atom is the guest's barrier, less that atom's on the same hop and less the binding. An element's reference is its crystal, relaxed in each functional: face-centred cubic Au; body-centred cubic W. A rate is (kT/h) exp(−barrier/kT), with that prefactor assumed, for a guest that is already at the start. It ignores the hop back, and so is no rate of diffusion. Neighbours lie within 0.45 Å of the sum of the two covalent radii. Charges and volumes are Bader's, and are null where the program warned of unstable basins at or beside the guest, and for Be, whose charges proved erratic. Moments are Hirshfeld's, and in a host that is otherwise no magnet a small one on the cell alone may be an artefact. atoms_near lists those within 3.6 Å of the guest, by their x, y and z from it in Å. band is at the one k-point, and gives each image's distance of the guest from its start in Å, and its energy in eV. Of the other bands, an unfinished one was usually stopped as too high, so its top is no saddle, and one to no well ends under 0.05 eV below its top. band's_warnings are the program's own codes. estimated_change_at_a_relaxed_volume_eV comes from the pressures and the bulk modulus, and isn't included in any value.", "lab_check": "This sort of host hasn't been checked. In metallic glasses, changes between guests in the main method's mean activation over the host's own atom missed those in measured activation energies of diffusion by 105% of their size.", "known_errors": "Sites differ, and one guest's barriers in one host scatter by a median 60% of their mean. A missed path leaves a barrier too high. Twice as many bowed paths from another seed moved 48 barriers by a mean of 0.000 eV (0.0% of their mean size). Going from the one k-point to the mesh moved 1309 barriers of voids and vacancies by a mean of 0.05 eV (5% of their mean size), and a 3×3×3 mesh then moved 16 voids' barriers by a mean of 0.02 eV (1% of their mean size). VASP's r²SCAN, on the same structures, differed from 23 barriers by a mean of 0.005 eV (0.5% of their mean size). The test of a top's order left 13 voids' barriers unchanged, 12 of them in metallic glasses. Three more, in trial cells of nitrides, gave no comparison, as the repeat found a lower start. No larger cell was tried.", "the_host": {"cells": "3 periodic cells with no surface, chosen from four or five for a low energy and no strong Bragg peak, though so small a cell can be partly ordered or demixed. Learned potentials quenched them from the melt (NEP89, under 1 GPa, at about 200 and 800 K/ps). The learned PET-MAD-S 1.6 annealed each briefly and kept whichever of 510 or more local disturbances, swaps of unlike atoms among them, lowered it, and r²SCAN relaxed it to about zero stress. Such a glass can still settle further, and a deposited film can be more porous, less pure or crystalline.", "atoms_in_a_cell": {"C": 36, "W": 72}, "in_r²SCAN_without_spin": {"density_g_cm3": 16.52, "one_cell's_rough_bulk_modulus_GPa": 310, "states_at_the_Fermi_level_per_eV_and_atom": 0.44, "mean_Bader_charges_e": {"C": -1.6, "W": 0.8}}}, "over_the_hops": {"on_W_sites": {"substitution_energy_eV": {"count": 4, "mean": {"r²SCAN": 1.53, "PBEsol": 1.61, "RPBE": 1.53}, "r²SCAN's_range": [1.14, 2.3], "r²SCAN's_standard_error": 0.26, "methods'_agreement_beyond_0.05_eV": {"on_each_member's_sign": {"agree": 4, "disagree": 0}, "on_each_pair's_order": {"agree": 6, "disagree": 0}}}, "binding_to_the_vacancy_eV": {"count": 1, "mean": {"r²SCAN": -0.78, "PBEsol": -0.74, "RPBE": -0.68}, "methods'_agreement_beyond_0.05_eV": {"on_each_member's_sign": {"agree": 1, "disagree": 0}}}, "barrier_eV": {"count": 2, "mean": {"r²SCAN": 0.61, "PBEsol": 0.55, "RPBE": 0.55}, "r²SCAN's_range": [0.13, 1.1], "r²SCAN's_standard_error": 0.48, "methods'_agreement_beyond_0.05_eV": {"on_each_member's_sign": {"agree": 2, "disagree": 0}, "on_each_pair's_order": {"agree": 1, "disagree": 0}}}, "activation_over_the_host's_own_atom_eV": {"count": 1, "mean": {"r²SCAN": 0.85, "PBEsol": 0.74, "RPBE": 0.7}, "methods'_agreement_beyond_0.05_eV": {"on_each_member's_sign": {"agree": 1, "disagree": 0}}}}}, "hops": [{"hop": 1, "cell": 2, "between_sites_of": "W", "left_the_site": "With no vacancy beside it, the guest slid 1.2 Å off the site.", "no_binding": "The guest's places with and without the vacancy are 1.2 Å apart, so the difference between two sites might count as binding.", "doubts": ["At the start, the guest lies over 1 Å from its place in the hop of the host's own atom.", "Some of these results are doubtful; see the notes after them."], "barrier_eV": {"r²SCAN": 0.13, "PBEsol": 0.15, "RPBE": 0.12}, "end_over_start_eV": {"r²SCAN": 0.07, "PBEsol": 0.09, "RPBE": 0.07}, "substitution_energy_eV": {"r²SCAN": 1.41, "PBEsol": 1.61, "RPBE": 1.37}, "barrier_of_the_host's_own_atom_eV": {"r²SCAN": 1.32, "PBEsol": 1.24, "RPBE": 1.26}, "vacancy's_formation_energy_with_no_guest_eV": {"r²SCAN": 1.78, "PBEsol": 2.27, "RPBE": 1.76}, "log10_of_the_hop's_rate_per_s": {"100 °C": {"r²SCAN": 11.2, "PBEsol": 10.9, "RPBE": 11.3, "spread": 0.4}, "400 °C": {"r²SCAN": 12.2, "PBEsol": 12.0, "RPBE": 12.3, "spread": 0.3}}, "in_r²SCAN": {"with_no_vacancy": {"distance_from_the_site_Å": 1.2, "neighbours": {"C": {"count": 1, "shortest_Å": 2.37, "mean_Å": 2.37}, "W": {"count": 10, "shortest_Å": 2.71, "mean_Å": 3.03}}, "charge_e": -0.45, "volume_Å³": 19.0, "moment_μB": 0.0}, "at_the_start": {"neighbours": {"C": {"count": 2, "shortest_Å": 2.2, "mean_Å": 2.21}, "W": {"count": 7, "shortest_Å": 2.85, "mean_Å": 3.01}}, "charge_e": -0.11, "volume_Å³": 19.8, "moment_μB": 0.0, "atoms_near": "C -0.43 -2.11 -0.46; C -0.50 1.67 -1.37; C 0.36 1.23 2.44; W -0.73 -2.26 1.57; W 1.48 2.25 -1.11; W 1.25 -0.84 2.52; W -2.42 -1.56 -0.62; W 2.25 1.47 1.38; W -2.34 0.80 -1.86; W 1.44 -2.95 -0.34; C 3.07 -0.43 1.39; C 2.58 -1.55 -1.65; C -1.75 2.78 1.27; W 0.29 3.33 1.27"}, "at_the_top": {"neighbours": {"C": {"count": 2, "shortest_Å": 2.3, "mean_Å": 2.33}, "W": {"count": 10, "shortest_Å": 2.8, "mean_Å": 3.14}}, "charge_e": -0.22, "volume_Å³": 19.9, "moment_μB": 0.0, "atoms_near": "C 0.19 1.37 -1.84; C 1.05 0.92 1.91; C 0.27 -2.51 -0.91; W -0.01 -2.56 1.13; W -1.69 -1.94 -1.12; W -1.65 0.51 -2.36; C -1.08 2.58 0.85; W 1.96 -1.09 2.10; W -2.64 -0.99 1.54; W -0.46 -0.54 3.14; W 2.16 1.94 -1.55; W 1.00 3.04 0.82; W 3.03 1.20 0.94; W -0.85 3.11 -1.14; W -2.94 1.66 0.75"}, "moving_most_across_the_top": "the guest", "at_the_end": {"neighbours": {"C": {"count": 2, "shortest_Å": 2.39, "mean_Å": 2.42}, "W": {"count": 9, "shortest_Å": 2.75, "mean_Å": 3.05}}, "charge_e": -0.33, "volume_Å³": 19.7, "moment_μB": 0.0}, "jump_Å": 1.28, "neighbours_left_behind": 4, "other_atoms_that_moved_over_1_Å": [], "band": [[0.0, 0.0], [0.1, 0.01], [0.2, 0.04], [0.4, 0.07], [0.5, 0.1], [0.6, 0.12], [0.8, 0.13], [0.9, 0.14], [1.0, 0.14], [1.2, 0.12], [1.3, 0.12]], "moved_with_spin": false, "rise_in_the_cell's_pressure_from_start_to_top_GPa": 0.17, "estimated_change_at_a_relaxed_volume_eV": {"barrier": 0.0}}, "notes_on_the_results": {"doubts": ["The end lies under 0.05 eV below the top, on the band or in the single points, so the guest may fall straight back."]}}, {"hop": 2, "cell": 2, "between_sites_of": "W", "barrier_eV": {"r²SCAN": 1.1, "PBEsol": 0.95, "RPBE": 0.99}, "end_over_start_eV": {"r²SCAN": -0.54, "PBEsol": -0.5, "RPBE": -0.44}, "substitution_energy_eV": {"r²SCAN": 1.28, "PBEsol": 1.3, "RPBE": 1.27}, "binding_to_the_vacancy_eV": {"r²SCAN": -0.78, "PBEsol": -0.74, "RPBE": -0.68}, "activation_over_the_host's_own_atom_eV": {"r²SCAN": 0.85, "PBEsol": 0.74, "RPBE": 0.7}, "barrier_of_the_host's_own_atom_eV": {"r²SCAN": 1.02, "PBEsol": 0.95, "RPBE": 0.97}, "vacancy's_formation_energy_with_no_guest_eV": {"r²SCAN": -0.14, "PBEsol": 0.26, "RPBE": -0.09}, "log10_of_the_hop's_rate_per_s": {"100 °C": {"r²SCAN": -1.9, "PBEsol": 0.1, "RPBE": -0.5, "spread": 2.0}, "400 °C": {"r²SCAN": 4.9, "PBEsol": 6.0, "RPBE": 5.7, "spread": 1.1}}, "in_r²SCAN": {"with_no_vacancy": {"distance_from_the_site_Å": 0.6, "neighbours": {"C": {"count": 1, "shortest_Å": 2.48, "mean_Å": 2.48}, "W": {"count": 9, "shortest_Å": 2.6, "mean_Å": 2.75}}, "charge_e": -0.94, "volume_Å³": 17.6, "moment_μB": 0.0}, "at_the_start": {"neighbours": {"C": {"count": 1, "shortest_Å": 2.35, "mean_Å": 2.35}, "W": {"count": 9, "shortest_Å": 2.65, "mean_Å": 2.85}}, "charge_e": -0.73, "volume_Å³": 18.4, "moment_μB": 0.0, "atoms_near": "C 2.35 0.17 0.03; W 1.17 -0.93 2.19; W 1.76 0.43 -2.00; C -2.24 -1.34 -0.71; W -0.48 2.41 -1.17; W -1.16 1.64 1.89; C -0.31 -2.36 1.46; W -2.67 0.68 -0.54; W -1.12 -0.65 -2.55; C 0.81 -1.44 -2.33; W -2.17 -1.30 1.45; W 1.85 2.23 0.52; C -0.03 3.08 0.90; W -1.05 -3.09 -0.45; C -3.04 0.75 1.61"}, "at_the_top": {"neighbours": {"C": {"count": 3, "shortest_Å": 2.15, "mean_Å": 2.24}, "W": {"count": 6, "shortest_Å": 2.6, "mean_Å": 2.88}}, "charge_e": -0.1, "volume_Å³": 17.5, "moment_μB": 0.0, "atoms_near": "C 0.33 -0.36 -2.10; C 1.86 1.26 0.28; C -0.75 -1.25 1.77; W 0.56 0.41 2.50; W 1.26 1.58 -1.71; W -1.59 -2.21 -0.06; C -2.68 -0.27 -0.46; W -1.60 0.52 -2.32; W -2.57 -0.22 1.68; W 0.78 -2.72 1.86; W 2.24 -1.26 -2.41; W -3.11 1.75 -0.25"}, "moving_most_across_the_top": "the guest", "at_the_end": {"neighbours": {"C": {"count": 2, "shortest_Å": 2.31, "mean_Å": 2.34}, "W": {"count": 8, "shortest_Å": 2.66, "mean_Å": 2.86}}, "charge_e": -0.62, "volume_Å³": 18.7, "moment_μB": 0.0}, "jump_Å": 2.63, "neighbours_left_behind": 6, "other_atoms_that_moved_over_1_Å": [], "band": [[0.0, 0.0], [0.3, 0.26], [0.8, 0.85], [1.2, 1.13], [1.6, 0.99], [2.0, 0.42], [2.4, -0.23], [2.6, -0.53], [2.6, -0.57]], "moved_with_spin": false, "rise_in_the_cell's_pressure_from_start_to_top_GPa": -0.2, "estimated_change_at_a_relaxed_volume_eV": {"barrier": 0.0}}}, {"hop": 3, "cell": 3, "between_sites_of": "W", "no_barrier": "From both sites the guest relaxed to within 1 Å of one place, so it makes no hop between them.", "no_binding": "The guest's places with and without the vacancy are 1.3 Å apart, so the difference between two sites might count as binding.", "substitution_energy_eV": {"r²SCAN": 1.14, "PBEsol": 1.12, "RPBE": 1.14}, "barrier_of_the_host's_own_atom_eV": {"r²SCAN": 0.36, "PBEsol": 0.34, "RPBE": 0.36}, "vacancy's_formation_energy_with_no_guest_eV": {"r²SCAN": 1.84, "PBEsol": 2.07, "RPBE": 1.82}, "in_r²SCAN": {"with_no_vacancy": {"distance_from_the_site_Å": 0.3, "neighbours": {"C": {"count": 2, "shortest_Å": 2.18, "mean_Å": 2.33}, "W": {"count": 9, "shortest_Å": 2.56, "mean_Å": 2.94}}, "charge_e": -0.58, "volume_Å³": 18.9, "moment_μB": 0.0}, "at_the_start": {"neighbours": {"W": {"count": 10, "shortest_Å": 2.99, "mean_Å": 3.14}}, "charge_e": -0.38, "volume_Å³": 21.1, "moment_μB": 0.0, "atoms_near": "C -1.63 1.94 0.75; C 0.12 -0.89 -2.68; C 2.26 0.92 1.51; W -2.00 -1.90 1.15; W 2.33 -1.16 1.50; W -2.97 0.50 -0.17; W -1.11 0.82 -2.70; W 2.92 0.86 -0.45; W -1.02 -2.37 -1.78; W -1.85 0.85 2.45; C -2.72 -1.53 -0.76; W 1.30 2.60 -1.41; C 1.82 -2.66 0.03; W -0.09 -1.11 3.19; W -1.46 2.87 -1.09"}}}, {"hop": 4, "cell": 3, "between_sites_of": "W", "no_barrier": "From both sites the guest relaxed to within 1 Å of one place, so it makes no hop between them.", "no_binding": "The guest's places with and without the vacancy are 2.2 Å apart, so the difference between two sites would count as binding.", "doubts": ["At the start, the guest lies over 1 Å from its place in the hop of the host's own atom."], "substitution_energy_eV": {"r²SCAN": 2.3, "PBEsol": 2.41, "RPBE": 2.36}, "barrier_of_the_host's_own_atom_eV": {"r²SCAN": 0.66, "PBEsol": 0.6, "RPBE": 0.65}, "vacancy's_formation_energy_with_no_guest_eV": {"r²SCAN": 0.94, "PBEsol": 1.28, "RPBE": 0.91}, "in_r²SCAN": {"with_no_vacancy": {"distance_from_the_site_Å": 0.5, "neighbours": {"C": {"count": 3, "shortest_Å": 2.32, "mean_Å": 2.4}, "W": {"count": 11, "shortest_Å": 2.58, "mean_Å": 3.05}}, "charge_e": -0.36, "volume_Å³": 17.5, "moment_μB": 0.0}, "at_the_start": {"neighbours": {"C": {"count": 2, "shortest_Å": 2.08, "mean_Å": 2.13}, "W": {"count": 8, "shortest_Å": 2.73, "mean_Å": 2.95}}, "charge_e": -0.34, "volume_Å³": 19.1, "moment_μB": 0.0, "atoms_near": "C 0.67 -1.59 1.17; C -1.21 0.28 -1.78; W 1.70 2.08 0.46; W -2.31 -1.34 -0.83; W -1.03 1.99 1.71; W 1.04 -0.14 2.67; C 2.18 1.26 -1.40; W 0.32 1.64 -2.41; W 0.78 -2.90 -0.49; W -0.32 -1.33 -2.78; C 0.96 1.98 2.45; W -1.17 -2.46 1.86; C -1.33 -3.05 -0.20; W -2.44 1.99 -1.69"}}}], "run_times": ["r²SCAN relaxations and elastic bands in our DFT code, for a hop into a vacancy, 4 runs (107 atoms): 27 to 54 s each on one H200.", "searches for lower electronic states, and single points in r²SCAN, PBEsol and RPBE, in our DFT code, 7 runs (107 to 108 atoms): 27 to 97 s each on one H200.", "a search for paths on the learned potential PET-MAD-S 1.6, 4 runs (107 atoms): 43 to 570 s each on 4 vCPUs (AMD EPYC).", "r²SCAN relaxations and elastic bands in our DFT code, for a hop into a vacancy, 4 runs (107 atoms): 16 to 49 s each on one H100.", "searches for lower electronic states, and single points in r²SCAN, PBEsol and RPBE, in our DFT code, 8 runs (107 to 108 atoms): 31 to 94 s each on one H100.", "r²SCAN relaxations in our DFT code, of a guest on the host's site, 4 runs (108 atoms): 429 to 578 s each on 8 vCPUs (Intel Xeon).", "r²SCAN relaxation of an element's crystal in our DFT code, 2 runs (1 atoms): 7 to 9 s each on 8 vCPUs (AMD EPYC).", "PBEsol relaxation of an element's crystal in our DFT code, 2 runs (1 atoms): 7 s each on 8 vCPUs (AMD EPYC).", "RPBE relaxation of an element's crystal in our DFT code, 2 runs (1 atoms): 7 to 8 s each on 8 vCPUs (AMD EPYC)."]}